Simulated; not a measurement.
{"formula": "Ti6SiTe2", "space_group": "P-62m", "property": "relaxed structure and formation energy", "method": {"name": "r²SCAN", "program": "dft", "known_error": "On compounds other than oxides and halides in our tests, it missed measured formation enthalpies by 0.06 eV per atom and volumes by 1.6% on average. Its competing phases and elements may have used one too. Put on one zero, their energies agreed within 0.13 meV per atom in nine of ten, but about one magnetic run in fifty ended in another state."}, "notes": ["A learned potential took the relaxation's first steps, and DFT finished it. No distortion of lower symmetry was looked for, except any that an order of spins or orbitals brings, so the crystal may be unstable against one.", "The values with spin–orbit coupling rest on a further run, with no atom moved and the spins started along c. All the others leave it out.", "The hull is built from a list of measured and predicted phases of these elements, in the same method. Most of those were relaxed by a learned potential and then loosely by DFT, which in a few left the potential's cell as it was.", "In our tests the cohesive energies of 22 transition metals missed by 0.4 eV per atom on average, and a compound carries its elements' errors in proportion.", "The states at the Fermi level are averaged over about 0.1 eV.", "A label such as Ti1 counts that element's sites, in the structure's order.", "Our list of phases has no other structure of this formula, so none was compared."], "caution": "Some of these results are doubtful; see the notes after them.", "values": {"formation_energy_eV_per_atom": -0.605, "energy_above_hull_meV_per_atom": 33, "cohesive_energy_eV_per_atom": 4.75, "band_gap_eV": 0.0, "states_at_fermi_level_per_eV_per_atom": 0.67, "unenhanced_sommerfeld_coefficient_mJ_per_K2_per_mol_of_atoms": 1.59, "density_g_per_cm3": 5.92, "volume_Å3_per_atom": 17.79, "magnetic_order": "ferromagnetic", "kind_of_order_is_decided_in_this_method": true, "net_moment_μB_per_formula_unit": 2.42, "formation_energy_with_spin_orbit_eV_per_atom": -0.599, "band_gap_with_spin_orbit_eV": 0.0, "states_at_fermi_level_with_spin_orbit_per_eV_per_atom": 0.67, "dimensions_of_bonding": 3, "is_polar": false, "nearest_neighbours_Å": {"Ti–Si": 2.5, "Ti–Te": 2.76}, "neighbours": {"Ti1": "1 Si at 2.68 Å, 4 Te at 2.88 Å and 6 Ti (4 at 2.98 and 2 at 3.28 Å)", "Ti2": "2 Si at 2.50 Å (94° apart), 2 Te at 2.76 Å and 8 Ti (2 at 2.94, 4 at 2.98 and 2 at 3.28 Å)", "Si": "9 Ti (6 at 2.50 and 3 at 2.68 Å) [tricapped trigonal prism]", "Te": "9 Ti (3 at 2.76 and 6 at 2.88 Å)"}, "shortest_distances_of_other_pairs_Å": {"Si–Si": 3.67}, "lowest_mixture_of_other_formulas": [{"formula": "Ti5Si2Te", "space_group": "I4/mcm", "share_of_atoms": 0.444, "formation_energy_eV_per_atom": -0.77, "structure_is_by_analogy": true}, {"formula": "Ti5Te4", "space_group": "I4/m", "share_of_atoms": 0.375, "formation_energy_eV_per_atom": -0.788, "structure_is_from": "the Materials Project"}, {"formula": "Ti", "share_of_atoms": 0.181}], "energy_above_that_mixture_meV_per_atom": 33}, "structure": {"cell": {"a": 7.101, "c": 3.668}, "sites": [["Ti", "3f", 0.3776, 0, 0], ["Ti", "3g", 0.7606, 0, 0.5], ["Si", "1a", 0, 0, 0], ["Te", "2d", "1/3", "2/3", 0.5]], "relaxed_in": "r²SCAN", "before_relaxation": {"source": "a guess, made by putting other elements into another crystal's structure, and relaxing or resizing it with learned potentials", "space_group": "P-62m", "cell": {"a": 7.087, "c": 3.689}, "sites": [["Ti", "3f", 0.3775, 0, 0], ["Ti", "3g", 0.7649, 0, 0.5], ["Si", "1a", 0, 0, 0], ["Te", "2d", "1/3", "2/3", 0.5]]}}, "notes_on_the_results": {"notes": ["Through its 4 Te, Ti1 shares edges with 8 Ti, and corners with 16 Ti (Ti–Te–Ti 64 to 140°). Through its 2 Te, Ti2 shares edges with 2 Ti, and corners with 12 Ti (Ti–Te–Ti 64 to 140°). That count leaves out Si.", "The formation energy is relative to ω-Ti (lower in r²SCAN than its usual form), diamond Si and trigonal Te.", "The relaxed crystal is itself among the listed phases, one built by analogy with a form of Zr₆CoTe₂.", "DFT often gives a metal weak moments that the real one lacks, so this one's may not be real."]}, "run_times": {"relaxation_and_ground_state": ["The learned potential PET-MAD, first guess at the structure, which DFT may not use (9 atoms): 10 s on 4 vCPUs (Intel Xeon).", "r²SCAN single point, 7 runs (9 atoms): from 12 s (250 k-points, light settings) to 57 s (672 k-points, spin-polarised) on 4 vCPUs (AMD EPYC), summing to 3.3 min.", "r²SCAN single point, 3 runs (18 atoms, spin-polarised): from 15 s (5×5×5 k-mesh, light settings) to 95 s (336 k-points) on 16 vCPUs, summing to 2.2 min.", "r²SCAN relaxation, 3 runs (spin-polarised): from 19 s (9 atoms, 270 k-points, 6 steps) to 9.8 min (18 atoms, 336 k-points, 18 steps) on 16 vCPUs (AMD EPYC), summing to 17 min.", "r²SCAN single point, 2 runs (9 atoms, 250 k-points, spin-polarised, light settings): 1.7 to 2.0 min each on 4 vCPUs (AMD EPYC).", "r²SCAN single point with band energies (9 atoms, 672 k-points, bands at 148 k-points, spin-polarised): 30 s on 16 vCPUs (AMD EPYC).", "r²SCAN single point with density of states (9 atoms, 128 k-points, 1,024-point k-mesh for the density of states, spin-polarised): 17 s on 16 vCPUs (AMD EPYC).", "r²SCAN+SOC single point with density of states (9 atoms, 128 k-points, 1,024-point k-mesh for the density of states): 79 s on 16 vCPUs (AMD EPYC).", "Together these used 6.1 vCPU-hours."]}}